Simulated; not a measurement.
{"formula": "C14H14N8NiO2", "space_group": "P2_1/c", "property": "refractive index and optical absorption", "method": {"name": "r²SCAN+rVV10 by independent particles, moved to HSE06's gap, without excitons, local fields, phonons or spin–orbit coupling", "program": "dft", "known_error": "We have no test on magnets, and in our tests on 54 other crystals with direct gaps over 1.2 eV, it missed the refractive index measured below the gap by 3% on average."}, "notes": ["In a magnet one shift for all transitions is crude, and those within an ion's own shell, which colour many such crystals, are missing. Local fields would lower the index and the absorption most for light polarised perpendicular to its layers. In our tests on four layered semiconductors, that index less the one within the layers was 0.2 to 0.6 too high, so a large birefringence may be half the real one, and a small one many times too small or of the wrong sign.", "The onsets share the error of HSE06's gap. In our tests on 44 magnetic insulators of 3d metals, HSE06 missed the measured gap, mostly an edge of absorption, by 0.7 eV on average, and was usually too wide.", "The remaining notes are on the crystal's structure and ground state.", "r²SCAN makes azides too stable beside N₂. So an azide can seem stable though the real one would release energy by giving off N₂.", "Without a U, the gap in r²SCAN+rVV10 of a compound with moments on an open d shell can be several times too narrow.", "r²SCAN+rVV10 can choose the wrong magnetic order, or give one to a crystal that really has none."], "caution": "The crystal's structure or ground state is in some doubt; see the notes after the results.", "values": {"refractive_index_at_long_wavelengths": 1.86, "electronic_permittivity": 3.47, "refractive_index_at_589_nm": 1.93, "refractive_index_at_589_nm_by_polarisation": {"at 33° from c": 1.62, "at 29° from a": 2.01, "along b": 2.13}, "birefringence_at_long_wavelengths": 0.455, "birefringence_at_589_nm": 0.511, "abbe_number": 15, "onset_of_direct_absorption_at_1_per_μm_eV": 3.05, "onset_above_band_gap_eV": 0.16, "onset_of_direct_absorption_at_10_per_μm_eV": 3.83, "direct_absorption_at_589_nm_per_μm": 0, "efficiency_of_an_ideal_solar_cell_0.5_μm_thick_by_direct_absorption_percent": 3.8}, "structure": {"cell": {"a": 11.571, "b": 8.268, "c": 7.712, "beta": 93.9}, "sites": [["Ni", "2a", 0, 0, 0], ["C", "4e", 0.1226, 0.181, 0.5219], ["C", "4e", 0.203, 0.0642, 0.4844], ["C", "4e", 0.2409, 0.115, 0.9366], ["C", "4e", 0.3059, 0.1113, 0.4163], ["C", "4e", 0.326, 0.2234, 0.8957], ["C", "4e", 0.3715, 0.685, 0.904], ["C", "4e", 0.3921, 0.5108, 0.8628], ["O", "4e", 0.4752, 0.0322, 0.2851], ["N", "4e", 0.0507, 0.5985, 0.2729], ["N", "4e", 0.079, 0.7213, 0.2133], ["N", "4e", 0.1099, 0.6606, 0.6444], ["N", "4e", 0.1391, 0.1614, 0.9947], ["H", "4e", 0.0417, 0.1461, 0.5736], ["H", "4e", 0.1832, 0.5618, 1.0047], ["H", "4e", 0.2522, -0.014, 0.9211], ["H", "4e", 0.291, 0.7235, 0.833], ["H", "4e", 0.3599, 0.7011, 0.0423], ["H", "4e", 0.4055, 0.1796, 0.8457], ["H", "4e", 0.4431, 0.7412, 0.3651]], "relaxed_in": "r²SCAN+rVV10", "starting_structure": "a measured one from the Crystallography Open Database"}, "ground_state": {"method": "r²SCAN+rVV10", "program": "dft", "energy_above_hull_meV_per_atom": 283, "magnetic_order": "ferromagnetic", "kind_of_order_is_decided_in_this_method": false}, "notes_on_the_results": {"notes": ["Every transition is moved up by 1.03 eV, which makes the least direct gap 2.89 eV, as in HSE06. That is also its band gap.", "The transition across r²SCAN+rVV10's least direct gap, at Γ, is forbidden or nearly so: its Kane energy 2|p|²/m is under 0.01 eV. The first transition at that point whose mean Kane energy is 1 eV or more lies 1.64 eV higher.", "Some polarisation reaches 1 per μm at 3.00 eV, and at 3.68 eV all of them do, a spread of 0.68 eV. The first polarisation lies at 14° from a and the last at 27° from c, 53° apart.", "Up to 10 eV, the mean ε₂, smoothed by 0.1 eV, has 5 peaks, of which the lowest in energy and the most prominent are 2.3 at 4.8 eV, 4.1 at 6.7 eV, 4.2 at 7.3 eV and 1.1 at 8.9 eV.", "Sunlight (AM1.5G) offers 2.5 mA/cm² above the band gap of 2.89 eV, of which a film 500 nm thick on a mirror, with no reflection at its front, absorbs 1.6. With only the radiative loss of a perfect absorber with that gap, a film's efficiency would be 3.8%.", "The remaining notes are on the crystal's structure and ground state.", "Its volume ends 7% smaller than in the measured structure from which it began. The calculation leaves out thermal and zero-point expansion.", "The magnetic order is undecided, since the lowest states are too close to rank with confidence."]}, "run_times": {"this_property": ["HSE06 single point with band energies (78 atoms, 12 k-points, bands at 6 k-points, spin-polarised): 80 s on 32 vCPUs (AMD EPYC).", "r²SCAN+rVV10 single point with independent-particle optics (78 atoms, 60 k-points, 334 bands, k·p interpolation between the k-points, spin-polarised): 2.9 min on 16 vCPUs (AMD EPYC).", "r²SCAN+rVV10 single point with independent-particle optics (78 atoms, 60 k-points, 1 k-point for the optics, 110 empty bands, spin-polarised): 3.4 min on 16 vCPUs (Intel Xeon).", "Together these used 2.4 vCPU-hours."]}}